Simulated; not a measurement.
{"formula": "LaRh4In", "space_group": "F-43m", "property": "plasma frequency and Fermi velocity", "method": {"name": "r²SCAN", "program": "The DFT code and BoltzTraP2 26.3.1", "known_error": "In our tests on 28 metals, its plasma frequencies missed the measured ones by 13% in the median and were mostly too high, most of all in the magnets Fe and FeSn, at 1.7 and 2.6 times the measured."}, "notes": ["BoltzTraP2 interpolated the bands from 73 irreducible k-points. The sums over the Fermi surface are at 300 K, without spin–orbit coupling. The plasma frequency is Drude's, unscreened. All electrons are taken to have one mean free path λ, which isn't calculated. Correlations that make electrons heavier are left out."], "values": {"plasma_frequency_eV": 3.57, "rms_fermi_velocity_1e5_m_per_s": 2.77, "resistivity_times_mean_free_path_1e-16_ohm_m2": 12.5}, "structure": {"cell": {"a": 7.534}, "sites": [["La", "4a", 0, 0, 0], ["Rh", "16e", 0.6239, 0.6239, 0.6239], ["In", "4c", 0.25, 0.25, 0.25]], "relaxed_in": "r²SCAN", "starting_structure": "a calculated one from the Alexandria database"}, "ground_state": {"method": "r²SCAN", "program": "dft", "energy_above_hull_meV_per_atom": 95, "magnetic_order": "none"}, "notes_on_the_results": {"notes": ["On their own k-mesh, these sums have 1.13 states per eV and atom at the Fermi level."]}, "run_times": {"this_property": ["r²SCAN single point with band energies, 3 runs (6 atoms, 432 k-points): from 5 s (bands at 35 k-points) to 31 s (bands at 320 k-points) on 4 vCPUs (AMD EPYC), summing to 43 s.", "BoltzTraP2, band interpolation and Boltzmann transport, 2 runs (6 atoms, 6 bands): 6 s (73 irreducible k-points) and 8 s (35 irreducible k-points) on 4 vCPUs (AMD EPYC).", "Together these used 3.8 vCPU-minutes."]}}